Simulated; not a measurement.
{"formula": "Mg3Pd12Au", "space_group": "P4/mmm", "property": "relaxed structure and formation energy", "method": {"name": "r²SCAN", "program": "dft", "known_error": "On alloys and other crystals with few anions or none in our tests, it missed measured formation enthalpies by 0.05 eV per atom and volumes by 1.5% on average. Its competing phases and elements may have used any of our builds. Put on one zero, their energies agreed within 0.13 meV per atom in nine of ten, but about one magnetic run in fifty ended in another state."}, "notes": ["A learned potential took the relaxation's first steps, and DFT finished it. No distortion of lower symmetry was looked for, except any that an order of spins or orbitals brings, so the crystal may be unstable against one.", "The values with spin–orbit coupling rest on a further run, with no atom moved. All the others leave it out.", "The hull is built from a list of measured and predicted phases of these elements, in the same method. Most of those were relaxed by a learned potential and then loosely by DFT, which in a few left the potential's cell as it was.", "In our tests the cohesive energies of 22 transition metals missed by 0.4 eV per atom on average, and a compound carries its elements' errors in proportion.", "The states at the Fermi level are averaged over about 0.1 eV.", "A label such as Mg1 counts that element's sites, in the structure's order.", "The formation energy is relative to hcp Mg, fcc Pd (ferromagnetic in r²SCAN, unlike the real metal; the moments lower that metal by about 10 meV per Pd atom) and fcc Au.", "Our list of phases has no other structure of this formula, so none was compared."], "structure": {"cell": {"a": 3.93, "c": 15.799}, "sites": [["Mg", "1a", 0, 0, 0], ["Mg", "2g", 0, 0, 0.2489], ["Pd", "1c", 0.5, 0.5, 0], ["Pd", "1d", 0.5, 0.5, 0.5], ["Pd", "2h", 0.5, 0.5, 0.2483], ["Pd", "4i", 0, 0.5, 0.1244], ["Pd", "4i", 0, 0.5, 0.3723], ["Au", "1b", 0, 0, 0.5]], "relaxed_in": "r²SCAN", "before_relaxation": {"source": "a calculated one from the Alexandria database", "space_group": "P4/mmm", "cell": {"a": 3.98, "c": 15.879}, "sites": [["Mg", "1a", 0, 0, 0], ["Mg", "2g", 0, 0, 0.2483], ["Pd", "1c", 0.5, 0.5, 0], ["Pd", "1d", 0.5, 0.5, 0.5], ["Pd", "2h", 0.5, 0.5, 0.2481], ["Pd", "4i", 0, 0.5, 0.1243], ["Pd", "4i", 0, 0.5, 0.3724], ["Au", "1b", 0, 0, 0.5]]}}, "values": {"formation_energy_eV_per_atom": -0.369, "energy_above_hull_meV_per_atom": 17, "cohesive_energy_eV_per_atom": 3.98, "band_gap_eV": 0.0, "states_at_fermi_level_per_eV_per_atom": 0.94, "unenhanced_sommerfeld_coefficient_mJ_per_K2_per_mol_of_atoms": 2.22, "density_g_per_cm3": 10.52, "volume_Å3_per_atom": 15.25, "magnetic_order": "none", "formation_energy_with_spin_orbit_eV_per_atom": -0.369, "band_gap_with_spin_orbit_eV": 0.0, "states_at_fermi_level_with_spin_orbit_per_eV_per_atom": 0.95, "dimensions_of_bonding": 3, "is_polar": false, "nearest_neighbours_Å": {"Mg–Pd": 2.77, "Pd–Pd": 2.77, "Pd–Au": 2.78}, "neighbours": {"Mg1 and Mg2": "12 Pd at 2.77 to 2.78 Å [cuboctahedron]", "Pd1, Pd3 and Pd4": "4 Mg at 2.78 Å and 8 Pd at 2.77 to 2.78 Å [cuboctahedron]", "Pd2": "4 Au at 2.78 Å and 8 Pd at 2.82 Å [cuboctahedron]", "Pd5": "2 Mg at 2.77 Å, 8 Pd (6 at 2.78 and 2 at 2.82 Å) and 2 Au at 2.82 Å [cuboctahedron]", "Au": "12 Pd (4 at 2.78 and 8 at 2.82 Å) [cuboctahedron]"}, "shortest_distances_of_other_pairs_Å": {"Mg–Mg": 3.93, "Au–Au": 3.93, "Mg–Au": 3.97}, "lowest_mixture_of_other_formulas": [{"formula": "MgPd5", "space_group": "Cmmm", "share_of_atoms": 0.75, "formation_energy_eV_per_atom": -0.334, "structure_is_from": "Alexandria"}, {"formula": "MgPd2Au", "space_group": "P4/mmm", "share_of_atoms": 0.25, "formation_energy_eV_per_atom": -0.541, "structure_is_from": "OQMD"}], "energy_above_that_mixture_meV_per_atom": 17}, "notes_on_the_results": {"notes": ["The relaxed crystal is itself among the listed phases, one from Alexandria.", "No lower state came from starting with parallel or opposed spins. The first, coarse run had moments, which died in the relaxation."]}, "run_times": {"relaxation_and_ground_state": ["The learned potential PET-MAD, first guess at the structure, which DFT may not use (16 atoms): 18 s on 4 vCPUs (AMD EPYC).", "r²SCAN single point, 2 runs (16 atoms): 10 s (243 k-points, light settings) and 11 s (32 k-points, spin-polarised) on 4 vCPUs (AMD EPYC).", "r²SCAN single point, 13 runs (16 atoms): from 7 s (243 k-points, spin-polarised, light settings) to 26 s (864 k-points) on 16 vCPUs, summing to 2.7 min.", "r²SCAN relaxation, 2 runs (16 atoms, 196 k-points, spin-polarised, 4 steps): 15 to 16 s each on 16 vCPUs (AMD EPYC).", "r²SCAN single point with band energies (16 atoms, 196 k-points, bands at 111 k-points): 10 s on 16 vCPUs (AMD EPYC).", "r²SCAN single point with density of states (16 atoms, 98 k-points, 784-point k-mesh for the density of states): 18 s on 16 vCPUs (Intel Xeon).", "r²SCAN+SOC single point with density of states (16 atoms, 98 k-points, 784-point k-mesh for the density of states): 42 s on 16 vCPUs (AMD EPYC).", "Together these used 73 vCPU-minutes."]}}